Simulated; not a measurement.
{"formula": "(CH6N3)(BF4)", "space_group": "R3m", "property": "lattice thermal conductivity", "of": {"temperature_K": 300}, "method": {"name": "the phonons' Boltzmann equation with three-phonon, four-phonon and isotope scattering, and wave-like tunnelling between branches, on forces from r²SCAN+rVV10", "program": "The DFT code, phono3py 4.13 and FourPhonon 1.3, with our own scripts for the force constants", "known_error": "In our tests near 300 K, some in PBEsol, crystals that were too anharmonic for this method or had imaginary modes came out at 0.3 to 4 times the measured value."}, "notes": ["An element's sites are numbered in the order in which the structure lists them.", "Wavevectors q are in the reciprocal axes of the conventional cell.", "The remaining notes are on the crystal's structure and ground state.", "In a crystal of molecules, the gap in r²SCAN+rVV10 was typically 35 to 45% narrower than by G₀W₀ in our tests."], "caution": "Some of these results are doubtful; see the notes after them.", "values": {"conductivity_W_per_m_K": null}, "structure": {"cell": {"a": 7.356, "c": 8.255}, "sites": [["C", "3a", 0, 0, 0], ["H", "18c", 0.0275, 0.2903, 1.0033], ["B", "3a", 0, 0, 0.5863], ["N", "9b", 0.1044, 0.8956, 0.9992], ["F", "3a", 0, 0, 0.4185], ["F", "9b", 0.2297, 0.7703, 0.3123]], "relaxed_in": "r²SCAN+rVV10", "starting_structure": "a measured one from the Crystallography Open Database"}, "ground_state": {"method": "r²SCAN+rVV10", "program": "dft", "energy_above_hull_meV_per_atom": 8, "magnetic_order": "none"}, "notes_on_the_results": {"notes": ["The conductivity isn't settled, since the calculation gives its phonons a mean width of 54.4% of their frequencies, counting none as over 100%, which is too wide for the method, whose limit is 8%. That width may be the method's error, since the crystal has stiff bonds, with phonons up to 3640 cm⁻¹, and where such bonds swing, as in a molecular ion, this method can overstate four-phonon scattering. Without four-phonon scattering, whose calculated rates are unsure once they are so high, the mean width would be 5.4%. The fitted force constants give no imaginary phonon.", "Much of the heat would pass by tunnelling between modes, which this method overestimates in a crystal of weakly bound layers, chains or molecules. The solution itself came to 2.04 W/(m K), as a mean over directions. That and the figures below may be far off, and count as no values. In our tests, crystals that were too anharmonic mostly came out at 0.4 to 0.9 times their measured conductivities, but CuI at 4 times. The force constants were fitted to the forces in 92 randomly displaced supercells, with Born charges found by perturbation theory with r²SCAN.", "By direction, the solution came to 2.66 W/(m K) in the plane of a and b, and 0.80 along c. The lowest isn't settled, since much of it is tunnelling between modes, which this method overestimates across weakly bound layers or chains. The middle principal value, 2.66, may be too high, since 93% of it is tunnelling between modes, which this method overestimates across weakly bound chains or molecules.", "The heat capacity is 2.32 MJ/(m³ K). In displacements as large as classical thermal motion's, the cubic forces are 14% of the harmonic ones. The strongest bonds set that figure, which says little of a loosely held atom. Over all the modes, most of which carry little heat, the phonons' widths are on average 54.4% of their frequencies, and would be 5.4% without four-phonon scattering. Four-phonon collisions make 67% of the scattering of those that carry the heat.", "Half of the heat is carried by phonons below 57 cm⁻¹, and nine tenths below 158, in a spectrum that reaches 3640 and whose widest gap runs from 1707 to 3486. Half is carried by free paths of over 1.2 nm, in modes that hold 1.0% of the heat capacity. Half is carried by phonons that are faster than 2.5 km/s, and half by those that live longer than 0.46 ps. These medians follow whichever modes still carry the heat, so more scattering can raise them.", "By frequency, in steps of 20 cm⁻¹ from zero, the shares of the heat are 5, 25, 29, 15, 4, 9, 2, 1, 4 and 2%, with 4% above 200. By branch, counted from the lowest at each wavevector, the first 6 carry 18, 20, 31, 7, 4 and 8%, and the other 39 together 13%.", "These are the 8 modes with the largest shares of the heat on this mesh of 375 wavevectors, each with its number of equivalent wavevectors, its frequency, speed and lifetime, and their joint share: branch 3 at q = (1/5, 0, 0), ×6, 57 cm⁻¹, 5.0 km/s, 0.94 ps, 12.7%; branch 3 at q = (0, 0, 1/5), ×2, 27 cm⁻¹, 3.2 km/s, 4.6 ps, 6.8%; branch 3 at q = (0, 1/5, 1/5), ×6, 61 cm⁻¹, 4.6 km/s, 0.71 ps, 6.6%; branch 2 at q = (0, 1/5, 1/5), ×6, 26 cm⁻¹, 2.5 km/s, 1.4 ps, 3.8%; branch 2 at q = (1/5, 0, 0), ×6, 25 cm⁻¹, 2.3 km/s, 0.95 ps, 2.8%; branch 1 at q = (1/5, 0, 1/5), ×6, 29 cm⁻¹, 2.5 km/s, 1.00 ps, 2.7%; branch 1 at q = (0, 1/5, 1/5), ×6, 22 cm⁻¹, 1.9 km/s, 1.6 ps, 2.5%; branch 1 at q = (1/5, 0, 0), ×6, 15 cm⁻¹, 1.6 km/s, 1.5 ps, 2.1%. The modes nearest Γ also stand for the longer waves that the mesh misses, so their shares, and those of the lowest frequencies, depend on the mesh. The four-phonon rates are sampled at random, so the lifetime and share of a mode that is scattered mostly that way can be far off.", "It would be 45% higher without four-phonon scattering, the same with one isotope of each element, and the same by relaxation times, which treat every collision as resisting the flow. Tunnelling between modes gives 91% of it, or 1.9 W/(m K), which is left out of the shares of the heat above. In grains of 100 nm, whose walls scatter every phonon, it is 2.04 W/(m K), or 100% as much. That includes 1.9 W/(m K) of tunnelling, which was calculated again with the walls' scattering added to the modes' widths. Of the heat in those grains, tunnelling aside, half is carried below 57 cm⁻¹ and nine tenths below 160, and the lowest three branches carry 68%. Tunnelling isn't calculated again for the mean values without four-phonon scattering and with one isotope of each element, but is held at 1.9 W/(m K).", "By the fitted force constants, the lowest optical mode at Γ is 40 cm⁻¹, moving the atoms mostly perpendicular to c, with 58% of its kinetic energy on F (58% on F2) and 32% on N; and the lowest mode of the waves that double the cell, at q = (0, 0, 3/2), is 21 cm⁻¹, moving the atoms mostly along c, with 60% of its kinetic energy on F (45% on F2 and 15% on F1) and 25% on N. Under 40 cm⁻¹ the fit can be off by tens of cm⁻¹, and can hide a weak instability. A mode can be low because its atoms are heavy, so these shares needn't show which atom is held most loosely.", "At 300 K its phonons are strongly damped. Heat then also shifts their frequencies, which is left out, and can change the value by a third or more. The widths and the four-phonon share may be too high, and the conductivity too low, since the crystal has stiff bonds, with phonons up to 3640 cm⁻¹, and where such bonds swing, as in a molecular ion, this method can overstate four-phonon scattering. Hydrogen's zero-point motion is large, and its effect on the force constants is left out. In our test, r²SCAN gave LiH 1.5 times its measured conductivity, and NaH 3 times a pressed pellet's.", "In its harmonic spectrum, by frozen waves, a mode at Γ or on the zone's boundary is too soft, beside the calculation's noise, to be sure of its frequency or that it's real.", "The remaining notes are on the crystal's structure and ground state.", "Its volume ends 12% smaller and its cell's c ends 9% shorter than in the measured structure from which it began. The calculation leaves out thermal and zero-point expansion."]}, "run_times": {"this_property": ["Drawing of randomly displaced supercells: 2 s on 4 vCPUs (Intel Xeon).", "r²SCAN+rVV10 single point, 76 runs: from 4 s (45 atoms, 12 k-points) to 19 s (75 atoms, 12 k-points) on 16 vCPUs, summing to 13 min.", "r²SCAN+rVV10 single point, 20 runs: from 13 s to 18 s (both of those: 60 atoms, 4 k-points) on 4 vCPUs (Intel Xeon), summing to 5.0 min.", "r²SCAN DFPT permittivity and Born charges with their ground state (15 atoms, 108 k-points, further k-points of its own for the field's response): 10 s on 16 vCPUs (Intel Xeon).", "phono3py and FourPhonon, phonon Boltzmann transport with three-phonon scattering and randomly sampled four-phonon processes, after a fit of force constants to given forces (15 atoms, 375 three-phonon q-points): 3.5 min on 16 vCPUs (AMD EPYC).", "Together these used 4.7 vCPU-hours."]}}